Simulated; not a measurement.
{"formula": "MnVF4", "space_group": "P2_1/c", "property": "Bader charges", "method": {"name": "r²SCAN+U (U = 1.7 eV on Mn and 1 eV on V), with Bader's analysis of the density", "program": "our DFT code", "known_error": "In our tests on over 100 crystals, our DFT code's and VASP's mean charges of an element differed by 0.01 e in the median, and by about 0.3 e at most, in perchlorates, where our DFT code's match a calculation with all the electrons."}, "notes": ["A Bader charge is not an oxidation state: in a salt it's usually smaller, and in an alloy it also counts how the atoms share the space.", "Our own script averages the atoms' charges, and gives any maximum of the density on a bond between two like atoms of a non-metal or metalloid to those atoms.", "The remaining notes are on the crystal's structure and ground state.", "In our tests on five chlorides and bromides, the gap in r²SCAN with a U was up to 1.5 eV too narrow. We have tested no fluoride, whose gap may be several eV too narrow.", "r²SCAN+U can choose the wrong magnetic order, or give one to a crystal that really has none."], "caution": "The crystal's structure or ground state is in some doubt; see the notes after the results.", "values": {"mean_charges_e": {"Mn": 1.66, "V": 1.63, "F": -0.82}, "mean_basin_volumes_Å3": {"Mn": 10.1, "V": 10.6, "F": 14.1}}, "structure": {"cell": {"a": 5.859, "b": 4.841, "c": 5.847, "beta": 111.51}, "sites": [["Mn", "2a", 0, 0, 0], ["V", "2d", 0.5, 0, 0.5], ["F", "4e", 0.1548, 0.1887, 0.3526], ["F", "4e", 0.35, 0.6981, 0.6577]], "relaxed_in": "r²SCAN+U (U = 1.7 eV on Mn and 1 eV on V)", "starting_structure": "a calculated one from the Alexandria database"}, "ground_state": {"method": "r²SCAN+U", "program": "our DFT code", "energy_above_hull_meV_per_atom": 2, "magnetic_order": "antiferromagnetic"}, "notes_on_the_results": {"notes": ["The remaining notes are on the crystal's structure and ground state.", "In rougher runs, whose k-points may differ, another magnetic order has nearly the lowest one's energy, and a gap in r²SCAN+U that is about 0.3 eV narrower."]}, "run_times": {"this_property": ["Our DFT code, r²SCAN+U single point with Bader charges (12 atoms, 240 k-points, spin-polarised): 38 s on 16 vCPUs (AMD EPYC)."]}}